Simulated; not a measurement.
{"material": "amorphous La₀.₅Y₀.₅O₁.₀₉N₀.₂₇ on 4H-SiC", "family": "amorphous insulators on GaN and silicon carbide", "design": {"channel": "4H-SiC", "host": "La", "guest": "Y", "share": 0.5, "nitrogen": 0.2}, "what": "one periodic stack of partly crystallised La₀.₅Y₀.₅O₁.₀₉N₀.₂₇ and 4H-SiC(0001), with two interfaces", "formula": "La19Y19C120H24N12O51Si120", "method": "Quenched from the melt with the learned potential PET-MAD, and partly relaxed in r²SCAN with the channel's inner planes held. The barriers use this stack's line-up, HSE06 edges for the channel, and dielectric-dependent PBE0 edges for the vibrating glass. The channel is two mirrored halves, whose backs are capped with hydrogen and face each other across a gap.", "check_against_measurements": {"summary": "Barriers for holes were compared with 18 photoemission values from three groups, mostly of simple oxides on GaN. A change of insulator within one group's values was 0.63 eV off, against 1.03 eV for predicting no change, but among the metal oxides alone it was hardly better than predicting no change. Barriers for electrons failed the same check (1.6 eV off, no better than no change), and oxynitrides, the interface's own dipole and the other properties are unchecked.", "properties": {"barrier for holes": {"bar": "missed, with an error in a change of 0.63 eV, where 0.5 was allowed and predicting no change gives 1.03", "least_change_taken_as_resolved": "0.65 eV"}}, "failed": {"barrier for electrons": "an error in a change of 1.63 eV, against a bar of 0.50 and 1.60 for predicting no change"}}, "known_limit": "Against 12 measured cases on GaN and SiC, ten of this method's conduction edges were within about 0.8 eV, as often high as low. MgO's was about 3 eV too low, and that of an oxide of Al and Ti 1.5 eV too high. So a change in the barrier for electrons between insulators was no better than predicting none.", "caveats": ["By our own rule, a cell is partly crystallised if its cations' strongest Bragg peak is over half a perfect crystal's. Glassy ones have 0.15 to 0.4 of it, and some lie between.", "The hybrid's gaps of these glasses can miss those of real films by about 2 eV either way. Silica's is 9.9 eV against a measured 8.9 (Afanas'ev and Stesmans, 2000), and MgO's barriers on GaN are 2.3 eV for holes and 0.1 for electrons, against a measured 1.2 and 2.8 (Supardan and colleagues, 2019)."], "quench_ps": 13.8, "partly_crystallised": true, "strongest_bragg_peak_of_the_cations": 0.604, "barriers_ev": {"electrons": -0.435, "holes": 0.859}, "r2scan_gap_at_one_k_point_ev": 1.361, "largest_force_left_ev_angstrom": 0.224, "structure_from_learned_potential": {"lattice_angstrom": [[9.228, 5.328, 0.0], [-9.228, 5.328, 0.0], [0.0, 0.0, 47.679]], "sites_fractional": [["Si", 0.9998, 0.5023, 0.576], ["Si", 0.1652, 0.838, 0.5745], ["Si", 0.9998, 0.0035, 0.5761], ["Si", 0.164, 0.3345, 0.5759], ["Si", 0.3341, 0.669, 0.5719], ["Si", 0.3331, 0.1711, 0.5751], ["Si", 0.5023, 0.5036, 0.5738], ["Si", 0.6656, 0.8335, 0.5748], ["Si", 0.4933, 0.9975, 0.5781], ["Si", 0.6619, 0.3337, 0.5748], ["Si", 0.834, 0.6682, 0.5744], ["Si", 0.8284, 0.1683, 0.5785], ["C", 0.1655, 0.6691, 0.5618], ["C", 0.332, 0.003, 0.562], ["C", 0.1666, 0.1705, 0.5618], ["C", 0.3319, 0.5, 0.5617], ["C", 0.5, 0.8356, 0.5615], ["C", 0.4984, 0.336, 0.5609], ["C", 0.6679, 0.669, 0.561], ["C", 0.8313, 0.0026, 0.5626], ["C", 0.6619, 0.1653, 0.563], ["C", 0.8332, 0.5005, 0.5619], ["C", 0.9988, 0.8351, 0.5612], ["C", 0.9978, 0.3346, 0.563], ["Si", 0.1664, 0.6669, 0.5219], ["Si", 0.3335, 0.001, 0.5225], ["Si", 0.1664, 0.1673, 0.5224], ["Si", 0.3328, 0.4996, 0.5218], ["Si", 0.5004, 0.8344, 0.522], ["Si", 0.4996, 0.3333, 0.5218], ["Si", 0.6674, 0.6674, 0.5218], ["Si", 0.833, 0.001, 0.5229], ["Si", 0.6657, 0.1658, 0.5231], ["Si", 0.8334, 0.4997, 0.5223], ["Si", 0.9998, 0.8339, 0.5221], ["Si", 0.9988, 0.3327, 0.5229], ["C", 0.1667, 0.5, 0.5089], ["C", 0.3333, 0.8333, 0.5089], ["C", 0.1667, 1.0, 0.5089], ["C", 0.3333, 0.3333, 0.5089], ["C", 0.5, 0.6667, 0.5089], ["C", 0.5, 0.1667, 0.5089], ["C", 0.6667, 0.5, 0.5089], ["C", 0.8333, 0.8333, 0.5089], ["C", 0.6667, 1.0, 0.5089], ["C", 0.8333, 0.3333, 0.5089], ["C", 0.0, 0.6667, 0.5089], ["C", 0.0, 0.1667, 0.5089], ["Si", 0.1667, 0.5, 0.4691], ["Si", 0.3333, 0.8333, 0.4691], ["Si", 0.1667, 1.0, 0.4691], ["Si", 0.3333, 0.3333, 0.4691], ["Si", 0.5, 0.6667, 0.4691], ["Si", 0.5, 0.1667, 0.4691], ["Si", 0.6667, 0.5, 0.4691], ["Si", 0.8333, 0.8333, 0.4691], ["Si", 0.6667, 1.0, 0.4691], ["Si", 0.8333, 0.3333, 0.4691], ["Si", 0.0, 0.6667, 0.4691], ["Si", 0.0, 0.1667, 0.4691], ["C", 0.1667, 0.6667, 0.4559], ["C", 0.3333, 0.0, 0.4559], ["C", 0.1667, 0.1667, 0.4559], ["C", 0.3333, 0.5, 0.4559], ["C", 0.5, 0.8333, 0.4559], ["C", 0.5, 0.3333, 0.4559], ["C", 0.6667, 0.6667, 0.4559], ["C", 0.8333, 0.0, 0.4559], ["C", 0.6667, 0.1667, 0.4559], ["C", 0.8333, 0.5, 0.4559], ["C", 0.0, 0.8333, 0.4559], ["C", 0.0, 0.3333, 0.4559], ["Si", 0.1667, 0.6667, 0.4163], ["Si", 0.3333, 0.0, 0.4163], ["Si", 0.1667, 0.1667, 0.4163], ["Si", 0.3333, 0.5, 0.4163], ["Si", 0.5, 0.8333, 0.4163], ["Si", 0.5, 0.3333, 0.4163], ["Si", 0.6667, 0.6667, 0.4163], ["Si", 0.8333, 0.0, 0.4163], ["Si", 0.6667, 0.1667, 0.4163], ["Si", 0.8333, 0.5, 0.4163], ["Si", 0.0, 0.8333, 0.4163], ["Si", 0.0, 0.3333, 0.4163], ["C", 1.0, 0.5, 0.4032], ["C", 0.1667, 0.8333, 0.4032], ["C", 0.0, 0.0, 0.4032], ["C", 0.1667, 0.3333, 0.4032], ["C", 0.3333, 0.6667, 0.4032], ["C", 0.3333, 0.1667, 0.4032], ["C", 0.5, 0.5, 0.4032], ["C", 0.6667, 0.8333, 0.4032], ["C", 0.5, 1.0, 0.4032], ["C", 0.6667, 0.3333, 0.4032], ["C", 0.8333, 0.6667, 0.4032], ["C", 0.8333, 0.1667, 0.4032], ["Si", 1.0, 0.5, 0.3635], ["Si", 0.1667, 0.8333, 0.3635], ["Si", 0.0, 0.0, 0.3635], ["Si", 0.1667, 0.3333, 0.3635], ["Si", 0.3333, 0.6667, 0.3635], ["Si", 0.3333, 0.1667, 0.3635], ["Si", 0.5, 0.5, 0.3635], ["Si", 0.6667, 0.8333, 0.3635], ["Si", 0.5, 1.0, 0.3635], ["Si", 0.6667, 0.3333, 0.3635], ["Si", 0.8333, 0.6667, 0.3635], ["Si", 0.8333, 0.1667, 0.3635], ["C", 0.1667, 0.6667, 0.3503], ["C", 0.3333, 0.0, 0.3503], ["C", 0.1667, 0.1667, 0.3503], ["C", 0.3333, 0.5, 0.3503], ["C", 0.5, 0.8333, 0.3503], ["C", 0.5, 0.3333, 0.3503], ["C", 0.6667, 0.6667, 0.3503], ["C", 0.8333, 0.0, 0.3503], ["C", 0.6667, 0.1667, 0.3503], ["C", 0.8333, 0.5, 0.3503], ["C", 0.0, 0.8333, 0.3503], ["C", 0.0, 0.3333, 0.3503], ["H", 0.1667, 0.6667, 0.3279], ["H", 0.3333, 0.0, 0.3279], ["H", 0.1667, 0.1667, 0.3279], ["H", 0.3333, 0.5, 0.3279], ["H", 0.5, 0.8333, 0.3279], ["H", 0.5, 0.3333, 0.3279], ["H", 0.6667, 0.6667, 0.3279], ["H", 0.8333, 0.0, 0.3279], ["H", 0.6667, 0.1667, 0.3279], ["H", 0.8333, 0.5, 0.3279], ["H", 0.0, 0.8333, 0.3279], ["H", 0.0, 0.3333, 0.3279], ["Si", 0.9993, 0.5034, 0.9986], ["Si", 0.168, 0.841, 0.9982], ["Si", 0.0046, 0.0034, 0.998], ["Si", 0.1678, 0.3375, 0.9988], ["Si", 0.3307, 0.6676, 0.0054], ["Si", 0.3403, 0.1781, 0.0004], ["Si", 0.5008, 0.5089, 0.0012], ["Si", 0.6709, 0.8372, 0.9978], ["Si", 0.4977, 0.9992, 0.9992], ["Si", 0.6691, 0.3343, 0.9991], ["Si", 0.8302, 0.6672, 0.9991], ["Si", 0.8352, 0.1688, 0.9978], ["C", 0.1653, 0.6724, 0.0131], ["C", 0.3346, 0.0051, 0.0127], ["C", 0.1683, 0.1705, 0.0126], ["C", 0.3312, 0.5005, 0.0146], ["C", 0.5027, 0.8352, 0.0131], ["C", 0.5058, 0.3419, 0.0136], ["C", 0.6682, 0.673, 0.0134], ["C", 0.8364, 0.003, 0.0116], ["C", 0.667, 0.1659, 0.0122], ["C", 0.8329, 0.5016, 0.013], ["C", 0.9999, 0.8354, 0.0123], ["C", 0.9998, 0.3353, 0.0124], ["Si", 0.166, 0.6677, 0.0529], ["Si", 0.3333, 0.0008, 0.0523], ["Si", 0.1663, 0.167, 0.0523], ["Si", 0.3325, 0.4995, 0.0537], ["Si", 0.501, 0.8338, 0.0529], ["Si", 0.5016, 0.335, 0.0528], ["Si", 0.6675, 0.6682, 0.0526], ["Si", 0.8341, 0.0004, 0.0518], ["Si", 0.6671, 0.1667, 0.0521], ["Si", 0.833, 0.5, 0.0523], ["Si", 1.0, 0.8339, 0.052], ["Si", 0.9994, 0.3331, 0.0521], ["C", 0.1667, 0.5, 0.0659], ["C", 0.3333, 0.8333, 0.0659], ["C", 0.1667, 1.0, 0.0659], ["C", 0.3333, 0.3333, 0.0659], ["C", 0.5, 0.6667, 0.0659], ["C", 0.5, 0.1667, 0.0659], ["C", 0.6667, 0.5, 0.0659], ["C", 0.8333, 0.8333, 0.0659], ["C", 0.6667, 1.0, 0.0659], ["C", 0.8333, 0.3333, 0.0659], ["C", 0.0, 0.6667, 0.0659], ["C", 0.0, 0.1667, 0.0659], ["Si", 0.1667, 0.5, 0.1056], ["Si", 0.3333, 0.8333, 0.1056], ["Si", 0.1667, 1.0, 0.1056], ["Si", 0.3333, 0.3333, 0.1056], ["Si", 0.5, 0.6667, 0.1056], ["Si", 0.5, 0.1667, 0.1056], ["Si", 0.6667, 0.5, 0.1056], ["Si", 0.8333, 0.8333, 0.1056], ["Si", 0.6667, 1.0, 0.1056], ["Si", 0.8333, 0.3333, 0.1056], ["Si", 0.0, 0.6667, 0.1056], ["Si", 0.0, 0.1667, 0.1056], ["C", 0.1667, 0.6667, 0.1188], ["C", 0.3333, 0.0, 0.1188], ["C", 0.1667, 0.1667, 0.1188], ["C", 0.3333, 0.5, 0.1188], ["C", 0.5, 0.8333, 0.1188], ["C", 0.5, 0.3333, 0.1188], ["C", 0.6667, 0.6667, 0.1188], ["C", 0.8333, 0.0, 0.1188], ["C", 0.6667, 0.1667, 0.1188], ["C", 0.8333, 0.5, 0.1188], ["C", 0.0, 0.8333, 0.1188], ["C", 0.0, 0.3333, 0.1188], ["Si", 0.1667, 0.6667, 0.1584], ["Si", 0.3333, 0.0, 0.1584], ["Si", 0.1667, 0.1667, 0.1584], ["Si", 0.3333, 0.5, 0.1584], ["Si", 0.5, 0.8333, 0.1584], ["Si", 0.5, 0.3333, 0.1584], ["Si", 0.6667, 0.6667, 0.1584], ["Si", 0.8333, 0.0, 0.1584], ["Si", 0.6667, 0.1667, 0.1584], ["Si", 0.8333, 0.5, 0.1584], ["Si", 0.0, 0.8333, 0.1584], ["Si", 0.0, 0.3333, 0.1584], ["C", 1.0, 0.5, 0.1715], ["C", 0.1667, 0.8333, 0.1715], ["C", 0.0, 0.0, 0.1715], ["C", 0.1667, 0.3333, 0.1715], ["C", 0.3333, 0.6667, 0.1715], ["C", 0.3333, 0.1667, 0.1715], ["C", 0.5, 0.5, 0.1715], ["C", 0.6667, 0.8333, 0.1715], ["C", 0.5, 1.0, 0.1715], ["C", 0.6667, 0.3333, 0.1715], ["C", 0.8333, 0.6667, 0.1715], ["C", 0.8333, 0.1667, 0.1715], ["Si", 1.0, 0.5, 0.2112], ["Si", 0.1667, 0.8333, 0.2112], ["Si", 0.0, 0.0, 0.2112], ["Si", 0.1667, 0.3333, 0.2112], ["Si", 0.3333, 0.6667, 0.2112], ["Si", 0.3333, 0.1667, 0.2112], ["Si", 0.5, 0.5, 0.2112], ["Si", 0.6667, 0.8333, 0.2112], ["Si", 0.5, 1.0, 0.2112], ["Si", 0.6667, 0.3333, 0.2112], ["Si", 0.8333, 0.6667, 0.2112], ["Si", 0.8333, 0.1667, 0.2112], ["C", 0.1667, 0.6667, 0.2245], ["C", 0.3333, 0.0, 0.2245], ["C", 0.1667, 0.1667, 0.2245], ["C", 0.3333, 0.5, 0.2245], ["C", 0.5, 0.8333, 0.2245], ["C", 0.5, 0.3333, 0.2245], ["C", 0.6667, 0.6667, 0.2245], ["C", 0.8333, 0.0, 0.2245], ["C", 0.6667, 0.1667, 0.2245], ["C", 0.8333, 0.5, 0.2245], ["C", 0.0, 0.8333, 0.2245], ["C", 0.0, 0.3333, 0.2245], ["H", 0.1667, 0.6667, 0.2469], ["H", 0.3333, 0.0, 0.2469], ["H", 0.1667, 0.1667, 0.2469], ["H", 0.3333, 0.5, 0.2469], ["H", 0.5, 0.8333, 0.2469], ["H", 0.5, 0.3333, 0.2469], ["H", 0.6667, 0.6667, 0.2469], ["H", 0.8333, 0.0, 0.2469], ["H", 0.6667, 0.1667, 0.2469], ["H", 0.8333, 0.5, 0.2469], ["H", 0.0, 0.8333, 0.2469], ["H", 0.0, 0.3333, 0.2469], ["Y", 0.3705, 0.1042, 0.7709], ["O", 0.1681, 0.8515, 0.9641], ["La", 0.605, 0.123, 0.9287], ["N", 0.1907, 0.5503, 0.9066], ["O", 0.0094, 0.5154, 0.6106], ["O", 0.1706, 0.8735, 0.7769], ["La", 0.8728, 0.0137, 0.9266], ["O", 0.8581, 0.4636, 0.8457], ["O", 0.1446, 0.3641, 0.8454], ["N", 0.1988, 0.1822, 0.6676], ["O", 0.4473, 0.2018, 0.9143], ["O", 0.1604, 0.8327, 0.6089], ["O", 0.8403, 0.8808, 0.8799], ["O", 0.8389, 0.1683, 0.9631], ["O", 0.7808, 0.5668, 0.7942], ["La", 0.8046, 0.3659, 0.641], ["Y", 0.877, 0.4986, 0.7598], ["O", 0.4682, 0.1805, 0.8124], ["O", 0.0001, 0.1875, 0.7261], ["O", 0.6545, 0.3416, 0.6086], ["Y", 0.9727, 0.3503, 0.7075], ["O", 0.4904, 0.5267, 0.9677], ["O", 0.5805, 0.233, 0.6704], ["O", 0.1477, 0.8671, 0.9023], ["O", 0.7804, 0.5939, 0.7321], ["Y", 0.2868, 0.7723, 0.8833], ["O", 0.4908, 0.5382, 0.6659], ["La", 0.7405, 0.8628, 0.8301], ["O", 0.4028, 0.6475, 0.7787], ["O", 0.4818, 0.8841, 0.6728], ["La", 0.7322, 0.0846, 0.7724], ["O", 0.0691, 0.6016, 0.73], ["Y", 0.2725, 0.5508, 0.8162], ["O", 0.6452, 0.8824, 0.7262], ["O", 0.8158, 0.6608, 0.9653], ["N", 0.0091, 0.0093, 0.6109], ["La", 0.6383, 0.41, 0.8281], ["Y", 0.0144, 0.9511, 0.772], ["Y", 0.6712, 0.6639, 0.6382], ["O", 0.8096, 0.6012, 0.6693], ["N", 0.4473, 0.5005, 0.7244], ["Y", 0.6786, 0.6519, 0.8874], ["O", 0.8331, 0.6678, 0.6089], ["O", 0.4839, 0.5532, 0.9115], ["O", 0.6523, 0.8185, 0.6092], ["O", 0.6064, 0.5967, 0.8448], ["O", 0.1782, 0.3539, 0.965], ["O", 0.8247, 0.1663, 0.6777], ["La", 0.898, 0.2787, 0.8563], ["O", 0.8163, 0.8901, 0.6601], ["N", 0.8249, 0.1763, 0.6144], ["Y", 0.4619, 0.9709, 0.8241], ["O", 0.7448, 0.5265, 0.9091], ["Y", 0.0024, 0.1581, 0.6398], ["La", 0.3561, 0.0474, 0.6468], ["N", 0.7766, 0.2817, 0.7384], ["Y", 0.9901, 0.7247, 0.7027], ["La", 0.2183, 0.6813, 0.6376], ["O", 0.9882, 0.9074, 0.7245], ["La", 0.9772, 0.663, 0.9334], ["Y", 0.5542, 0.4102, 0.9393], ["La", 0.5828, 0.0879, 0.7067], ["Y", 0.2241, 0.0558, 0.9352], ["La", 0.4239, 0.6953, 0.9432], ["O", 0.8445, 0.2084, 0.9043], ["La", 0.6102, 0.6719, 0.757], ["O", 0.4806, 0.8783, 0.9084], ["N", 0.7143, 0.0755, 0.8248], ["La", 0.0211, 0.698, 0.8218], ["O", 0.4868, 0.9768, 0.9655], ["O", 0.6657, 0.841, 0.9633], ["O", 0.4318, 0.1716, 0.7267], ["O", 0.6647, 0.3231, 0.9648], ["O", 0.1707, 0.3429, 0.6107], ["N", 0.4736, 0.974, 0.6134], ["O", 0.1598, 0.5007, 0.6764], ["Y", 0.996, 0.8381, 0.6371], ["O", 0.9744, 0.9032, 0.822], ["Y", 0.6507, 0.9773, 0.6382], ["La", 0.3956, 0.6426, 0.6957], ["Y", 0.0252, 0.3658, 0.938], ["La", 0.2648, 0.3935, 0.8883], ["Y", 0.8523, 0.9809, 0.7032], ["Y", 0.3427, 0.3539, 0.6372], ["O", 0.3585, 0.2033, 0.9669], ["O", 0.2374, 0.8854, 0.8465], ["O", 0.5064, 0.513, 0.6079], ["Y", 0.2491, 0.725, 0.7632], ["O", 0.0165, 0.0083, 0.9634], ["O", 0.3439, 0.1863, 0.6093], ["La", 0.6049, 0.4369, 0.7012], ["O", 0.3921, 0.7444, 0.8421], ["N", 0.1115, 0.1448, 0.9051], ["N", 0.0999, 0.5752, 0.7937], ["N", 0.0064, 0.5165, 0.9637], ["La", 0.1024, 0.9926, 0.8673], ["O", 0.4741, 0.9619, 0.7768], ["La", 0.2363, 0.2274, 0.7174], ["N", 0.1493, 0.8116, 0.6663], ["O", 0.7844, 0.9015, 0.781], ["O", 0.2002, 0.1541, 0.7667]]}, "structure_after_r2scan": {"lattice_angstrom": [[9.228, 5.328, 0.0], [-9.228, 5.328, 0.0], [0.0, 0.0, 47.679]], "sites_fractional": [["Si", 0.0009, 0.5001, 0.5759], ["Si", 0.1672, 0.8377, 0.5747], ["Si", 0.0011, 0.9983, 0.5762], ["Si", 0.1604, 0.3297, 0.5756], ["Si", 0.3349, 0.6678, 0.5668], ["Si", 0.3335, 0.1731, 0.5753], ["Si", 0.5015, 0.5015, 0.5743], ["Si", 0.667, 0.8318, 0.5742], ["Si", 0.4943, 0.9975, 0.5777], ["Si", 0.6637, 0.3325, 0.5748], ["Si", 0.8346, 0.6654, 0.5739], ["Si", 0.8302, 0.1654, 0.5778], ["C", 0.167, 0.6683, 0.5619], ["C", 0.3328, 0.0037, 0.5624], ["C", 0.1658, 0.1682, 0.5618], ["C", 0.3307, 0.4976, 0.5621], ["C", 0.5012, 0.835, 0.5612], ["C", 0.4999, 0.3359, 0.5612], ["C", 0.6673, 0.6664, 0.5612], ["C", 0.8329, 0.0, 0.5626], ["C", 0.6632, 0.1641, 0.5629], ["C", 0.8343, 0.4988, 0.5618], ["C", 0.0, 0.8319, 0.5612], ["C", 0.9975, 0.3329, 0.5625], ["Si", 0.1661, 0.6668, 0.5212], ["Si", 0.3334, 0.0017, 0.5226], ["Si", 0.1658, 0.1664, 0.5225], ["Si", 0.3326, 0.4987, 0.5212], ["Si", 0.501, 0.8347, 0.5212], ["Si", 0.5002, 0.3335, 0.522], ["Si", 0.6676, 0.6667, 0.5218], ["Si", 0.8336, 0.0004, 0.5228], ["Si", 0.6659, 0.1659, 0.5231], ["Si", 0.8334, 0.499, 0.5223], ["Si", 0.0001, 0.8338, 0.5221], ["Si", 0.9982, 0.332, 0.5227], ["C", 0.1667, 0.5, 0.5089], ["C", 0.3333, 0.8333, 0.5089], ["C", 0.1667, 1.0, 0.5089], ["C", 0.3333, 0.3333, 0.5089], ["C", 0.5, 0.6667, 0.5089], ["C", 0.5, 0.1667, 0.5089], ["C", 0.6667, 0.5, 0.5089], ["C", 0.8333, 0.8333, 0.5089], ["C", 0.6667, 1.0, 0.5089], ["C", 0.8333, 0.3333, 0.5089], ["C", 0.0, 0.6667, 0.5089], ["C", 0.0, 0.1667, 0.5089], ["Si", 0.1667, 0.5, 0.4691], ["Si", 0.3333, 0.8333, 0.4691], ["Si", 0.1667, 1.0, 0.4691], ["Si", 0.3333, 0.3333, 0.4691], ["Si", 0.5, 0.6667, 0.4691], ["Si", 0.5, 0.1667, 0.4691], ["Si", 0.6667, 0.5, 0.4691], ["Si", 0.8333, 0.8333, 0.4691], ["Si", 0.6667, 1.0, 0.4691], ["Si", 0.8333, 0.3333, 0.4691], ["Si", 0.0, 0.6667, 0.4691], ["Si", 0.0, 0.1667, 0.4691], ["C", 0.1667, 0.6667, 0.4559], ["C", 0.3333, 0.0, 0.4559], ["C", 0.1667, 0.1667, 0.4559], ["C", 0.3333, 0.5, 0.4559], ["C", 0.5, 0.8333, 0.4559], ["C", 0.5, 0.3333, 0.4559], ["C", 0.6667, 0.6667, 0.4559], ["C", 0.8333, 0.0, 0.4559], ["C", 0.6667, 0.1667, 0.4559], ["C", 0.8333, 0.5, 0.4559], ["C", 0.0, 0.8333, 0.4559], ["C", 0.0, 0.3333, 0.4559], ["Si", 0.1667, 0.6667, 0.4163], ["Si", 0.3333, 0.0, 0.4163], ["Si", 0.1667, 0.1667, 0.4163], ["Si", 0.3333, 0.5, 0.4163], ["Si", 0.5, 0.8333, 0.4163], ["Si", 0.5, 0.3333, 0.4163], ["Si", 0.6667, 0.6667, 0.4163], ["Si", 0.8333, 0.0, 0.4163], ["Si", 0.6667, 0.1667, 0.4163], ["Si", 0.8333, 0.5, 0.4163], ["Si", 0.0, 0.8333, 0.4163], ["Si", 0.0, 0.3333, 0.4163], ["C", 1.0, 0.5, 0.4032], ["C", 0.1667, 0.8333, 0.4032], ["C", 0.0, 0.0, 0.4032], ["C", 0.1667, 0.3333, 0.4032], ["C", 0.3333, 0.6667, 0.4032], ["C", 0.3333, 0.1667, 0.4032], ["C", 0.5, 0.5, 0.4032], ["C", 0.6667, 0.8333, 0.4032], ["C", 0.5, 1.0, 0.4032], ["C", 0.6667, 0.3333, 0.4032], ["C", 0.8333, 0.6667, 0.4032], ["C", 0.8333, 0.1667, 0.4032], ["Si", 1.0, 0.5, 0.3635], ["Si", 0.1667, 0.8333, 0.3635], ["Si", 0.0, 0.0, 0.3635], ["Si", 0.1667, 0.3333, 0.3635], ["Si", 0.3333, 0.6667, 0.3635], ["Si", 0.3333, 0.1667, 0.3635], ["Si", 0.5, 0.5, 0.3635], ["Si", 0.6667, 0.8333, 0.3635], ["Si", 0.5, 1.0, 0.3635], ["Si", 0.6667, 0.3333, 0.3635], ["Si", 0.8333, 0.6667, 0.3635], ["Si", 0.8333, 0.1667, 0.3635], ["C", 0.1667, 0.6667, 0.3503], ["C", 0.3333, 0.0, 0.3503], ["C", 0.1667, 0.1667, 0.3503], ["C", 0.3333, 0.5, 0.3503], ["C", 0.5, 0.8333, 0.3503], ["C", 0.5, 0.3333, 0.3503], ["C", 0.6667, 0.6667, 0.3503], ["C", 0.8333, 0.0, 0.3503], ["C", 0.6667, 0.1667, 0.3503], ["C", 0.8333, 0.5, 0.3503], ["C", 0.0, 0.8333, 0.3503], ["C", 0.0, 0.3333, 0.3503], ["H", 0.1667, 0.6667, 0.3279], ["H", 0.3333, 0.0, 0.3279], ["H", 0.1667, 0.1667, 0.3279], ["H", 0.3333, 0.5, 0.3279], ["H", 0.5, 0.8333, 0.3279], ["H", 0.5, 0.3333, 0.3279], ["H", 0.6667, 0.6667, 0.3279], ["H", 0.8333, 0.0, 0.3279], ["H", 0.6667, 0.1667, 0.3279], ["H", 0.8333, 0.5, 0.3279], ["H", 0.0, 0.8333, 0.3279], ["H", 0.0, 0.3333, 0.3279], ["Si", 0.9984, 0.4971, 0.9983], ["Si", 0.1649, 0.8349, 0.999], ["Si", 0.0033, 0.9992, 0.9985], ["Si", 0.1669, 0.3337, 0.9988], ["Si", 0.3307, 0.6667, 0.0095], ["Si", 0.3365, 0.1718, 0.0002], ["Si", 0.5037, 0.5022, 0.0014], ["Si", 0.667, 0.8308, 0.9977], ["Si", 0.4938, 0.9964, 0.9999], ["Si", 0.6689, 0.3295, 0.9992], ["Si", 0.8311, 0.6666, 0.9993], ["Si", 0.8314, 0.1612, 0.9981], ["C", 0.164, 0.6671, 0.0131], ["C", 0.3311, 0.0007, 0.0131], ["C", 0.1673, 0.1683, 0.0125], ["C", 0.3327, 0.4993, 0.0137], ["C", 0.5011, 0.8327, 0.0132], ["C", 0.5038, 0.3351, 0.0134], ["C", 0.6672, 0.6685, 0.0135], ["C", 0.8337, 0.997, 0.0115], ["C", 0.6655, 0.1616, 0.0124], ["C", 0.8332, 0.4991, 0.0125], ["C", 0.9993, 0.8325, 0.0129], ["C", 0.9983, 0.3301, 0.0121], ["Si", 0.165, 0.6668, 0.0535], ["Si", 0.3325, 0.0007, 0.0525], ["Si", 0.1658, 0.1663, 0.0522], ["Si", 0.3329, 0.499, 0.0539], ["Si", 0.5014, 0.8339, 0.0536], ["Si", 0.5016, 0.3337, 0.0527], ["Si", 0.6678, 0.6675, 0.0527], ["Si", 0.8337, 0.9991, 0.0518], ["Si", 0.6667, 0.1661, 0.0522], ["Si", 0.8329, 0.4994, 0.0521], ["Si", 0.9999, 0.8337, 0.0523], ["Si", 0.9985, 0.3316, 0.052], ["C", 0.1667, 0.5, 0.0659], ["C", 0.3333, 0.8333, 0.0659], ["C", 0.1667, 1.0, 0.0659], ["C", 0.3333, 0.3333, 0.0659], ["C", 0.5, 0.6667, 0.0659], ["C", 0.5, 0.1667, 0.0659], ["C", 0.6667, 0.5, 0.0659], ["C", 0.8333, 0.8333, 0.0659], ["C", 0.6667, 1.0, 0.0659], ["C", 0.8333, 0.3333, 0.0659], ["C", 0.0, 0.6667, 0.0659], ["C", 0.0, 0.1667, 0.0659], ["Si", 0.1667, 0.5, 0.1056], ["Si", 0.3333, 0.8333, 0.1056], ["Si", 0.1667, 1.0, 0.1056], ["Si", 0.3333, 0.3333, 0.1056], ["Si", 0.5, 0.6667, 0.1056], ["Si", 0.5, 0.1667, 0.1056], ["Si", 0.6667, 0.5, 0.1056], ["Si", 0.8333, 0.8333, 0.1056], ["Si", 0.6667, 1.0, 0.1056], ["Si", 0.8333, 0.3333, 0.1056], ["Si", 0.0, 0.6667, 0.1056], ["Si", 0.0, 0.1667, 0.1056], ["C", 0.1667, 0.6667, 0.1188], ["C", 0.3333, 0.0, 0.1188], ["C", 0.1667, 0.1667, 0.1188], ["C", 0.3333, 0.5, 0.1188], ["C", 0.5, 0.8333, 0.1188], ["C", 0.5, 0.3333, 0.1188], ["C", 0.6667, 0.6667, 0.1188], ["C", 0.8333, 0.0, 0.1188], ["C", 0.6667, 0.1667, 0.1188], ["C", 0.8333, 0.5, 0.1188], ["C", 0.0, 0.8333, 0.1188], ["C", 0.0, 0.3333, 0.1188], ["Si", 0.1667, 0.6667, 0.1584], ["Si", 0.3333, 0.0, 0.1584], ["Si", 0.1667, 0.1667, 0.1584], ["Si", 0.3333, 0.5, 0.1584], ["Si", 0.5, 0.8333, 0.1584], ["Si", 0.5, 0.3333, 0.1584], ["Si", 0.6667, 0.6667, 0.1584], ["Si", 0.8333, 0.0, 0.1584], ["Si", 0.6667, 0.1667, 0.1584], ["Si", 0.8333, 0.5, 0.1584], ["Si", 0.0, 0.8333, 0.1584], ["Si", 0.0, 0.3333, 0.1584], ["C", 1.0, 0.5, 0.1715], ["C", 0.1667, 0.8333, 0.1715], ["C", 0.0, 0.0, 0.1715], ["C", 0.1667, 0.3333, 0.1715], ["C", 0.3333, 0.6667, 0.1715], ["C", 0.3333, 0.1667, 0.1715], ["C", 0.5, 0.5, 0.1715], ["C", 0.6667, 0.8333, 0.1715], ["C", 0.5, 1.0, 0.1715], ["C", 0.6667, 0.3333, 0.1715], ["C", 0.8333, 0.6667, 0.1715], ["C", 0.8333, 0.1667, 0.1715], ["Si", 1.0, 0.5, 0.2112], ["Si", 0.1667, 0.8333, 0.2112], ["Si", 0.0, 0.0, 0.2112], ["Si", 0.1667, 0.3333, 0.2112], ["Si", 0.3333, 0.6667, 0.2112], ["Si", 0.3333, 0.1667, 0.2112], ["Si", 0.5, 0.5, 0.2112], ["Si", 0.6667, 0.8333, 0.2112], ["Si", 0.5, 1.0, 0.2112], ["Si", 0.6667, 0.3333, 0.2112], ["Si", 0.8333, 0.6667, 0.2112], ["Si", 0.8333, 0.1667, 0.2112], ["C", 0.1667, 0.6667, 0.2245], ["C", 0.3333, 0.0, 0.2245], ["C", 0.1667, 0.1667, 0.2245], ["C", 0.3333, 0.5, 0.2245], ["C", 0.5, 0.8333, 0.2245], ["C", 0.5, 0.3333, 0.2245], ["C", 0.6667, 0.6667, 0.2245], ["C", 0.8333, 0.0, 0.2245], ["C", 0.6667, 0.1667, 0.2245], ["C", 0.8333, 0.5, 0.2245], ["C", 0.0, 0.8333, 0.2245], ["C", 0.0, 0.3333, 0.2245], ["H", 0.1667, 0.6667, 0.2469], ["H", 0.3333, 0.0, 0.2469], ["H", 0.1667, 0.1667, 0.2469], ["H", 0.3333, 0.5, 0.2469], ["H", 0.5, 0.8333, 0.2469], ["H", 0.5, 0.3333, 0.2469], ["H", 0.6667, 0.6667, 0.2469], ["H", 0.8333, 0.0, 0.2469], ["H", 0.6667, 0.1667, 0.2469], ["H", 0.8333, 0.5, 0.2469], ["H", 0.0, 0.8333, 0.2469], ["H", 0.0, 0.3333, 0.2469], ["Y", 0.3406, 0.0238, 0.7731], ["O", 0.1585, 0.8317, 0.9649], ["La", 0.5988, 0.0821, 0.9289], ["N", 0.181, 0.5048, 0.906], ["O", 0.0164, 0.5148, 0.6102], ["O", 0.1379, 0.7936, 0.7747], ["La", 0.8628, 0.9731, 0.9276], ["O", 0.8434, 0.4017, 0.8445], ["O", 0.1381, 0.3018, 0.8459], ["N", 0.2206, 0.1686, 0.6668], ["O", 0.4408, 0.162, 0.9145], ["O", 0.1663, 0.8281, 0.609], ["O", 0.8259, 0.8242, 0.8799], ["O", 0.8315, 0.1526, 0.9633], ["O", 0.747, 0.4902, 0.7903], ["La", 0.8179, 0.3579, 0.6389], ["Y", 0.8695, 0.4382, 0.7578], ["O", 0.4521, 0.1158, 0.8134], ["O", 0.0195, 0.1539, 0.7216], ["O", 0.6605, 0.3395, 0.6089], ["Y", 0.988, 0.3157, 0.7055], ["O", 0.4963, 0.5085, 0.9676], ["O", 0.5849, 0.2073, 0.6701], ["O", 0.1416, 0.8235, 0.9029], ["O", 0.7856, 0.5384, 0.7298], ["Y", 0.2753, 0.723, 0.8845], ["O", 0.508, 0.5323, 0.6665], ["La", 0.7209, 0.8006, 0.8288], ["O", 0.4036, 0.5815, 0.7821], ["O", 0.4848, 0.834, 0.67], ["La", 0.7004, 0.0089, 0.7702], ["O", 0.0718, 0.5441, 0.7292], ["Y", 0.2777, 0.4973, 0.82], ["O", 0.6409, 0.8726, 0.7249], ["O", 0.8227, 0.6703, 0.9654], ["N", 0.0118, 0.9921, 0.611], ["La", 0.6224, 0.3459, 0.8277], ["Y", 0.9924, 0.8852, 0.7713], ["Y", 0.6726, 0.6628, 0.6365], ["O", 0.8219, 0.5915, 0.6683], ["N", 0.4475, 0.4499, 0.7243], ["Y", 0.6552, 0.6003, 0.8861], ["O", 0.8332, 0.6621, 0.6084], ["O", 0.467, 0.5091, 0.9118], ["O", 0.6499, 0.8161, 0.6086], ["O", 0.5775, 0.526, 0.8439], ["O", 0.1834, 0.3549, 0.9647], ["O", 0.8338, 0.1458, 0.6761], ["La", 0.8891, 0.2192, 0.8553], ["O", 0.8291, 0.8795, 0.659], ["N", 0.8313, 0.1688, 0.6139], ["Y", 0.4509, 0.9113, 0.8266], ["O", 0.73, 0.489, 0.9094], ["Y", 0.9987, 0.1354, 0.6393], ["La", 0.3538, 0.0552, 0.6447], ["N", 0.7813, 0.2246, 0.7378], ["Y", 0.9957, 0.6892, 0.7032], ["La", 0.2414, 0.689, 0.6385], ["O", 0.9702, 0.8583, 0.7237], ["La", 0.96, 0.6383, 0.9343], ["Y", 0.5367, 0.3699, 0.9394], ["La", 0.5841, 0.0562, 0.7055], ["Y", 0.2222, 0.0206, 0.9359], ["La", 0.4027, 0.6405, 0.9435], ["O", 0.8373, 0.1648, 0.9037], ["La", 0.5989, 0.5802, 0.7614], ["O", 0.467, 0.8316, 0.9103], ["N", 0.7024, 0.0121, 0.825], ["La", 0.0096, 0.6372, 0.8214], ["O", 0.4742, 0.9708, 0.9664], ["O", 0.6522, 0.8271, 0.9634], ["O", 0.4098, 0.0831, 0.7302], ["O", 0.6668, 0.3155, 0.9651], ["O", 0.1603, 0.3327, 0.6103], ["N", 0.4765, 0.9702, 0.6129], ["O", 0.1878, 0.4685, 0.6722], ["Y", 0.9989, 0.8175, 0.6377], ["O", 0.9528, 0.8365, 0.8205], ["Y", 0.6484, 0.9722, 0.6373], ["La", 0.4034, 0.6167, 0.6975], ["Y", 0.0131, 0.3403, 0.9384], ["La", 0.2474, 0.3367, 0.8897], ["Y", 0.8503, 0.9503, 0.7027], ["Y", 0.328, 0.3632, 0.6392], ["O", 0.3481, 0.1874, 0.9663], ["O", 0.2182, 0.8189, 0.8461], ["O", 0.4972, 0.5105, 0.6085], ["Y", 0.2445, 0.6586, 0.7652], ["O", 0.0169, 0.0015, 0.964], ["O", 0.3438, 0.1966, 0.6094], ["La", 0.6142, 0.4208, 0.6951], ["O", 0.3945, 0.6938, 0.8453], ["N", 0.0993, 0.0917, 0.9045], ["N", 0.1054, 0.5207, 0.7972], ["N", 0.011, 0.5048, 0.9632], ["La", 0.0822, 0.9343, 0.8675], ["O", 0.4416, 0.8807, 0.7807], ["La", 0.2471, 0.1809, 0.718], ["N", 0.1555, 0.7912, 0.6674], ["O", 0.7597, 0.8298, 0.7789], ["O", 0.1807, 0.0858, 0.7675]]}, "definitions": "The barrier for holes is the channel's valence edge less the insulator's, and that for electrons is the insulator's conduction edge less the channel's. By our own rule, the glass's valence edge passes over one filled level for every 20 anions, which in oxides usually puts it 0.2 to 0.7 eV under the highest, and with nitrogen can put it further. Its conduction edge passes over up to as many empty levels that are spread over fewer than ten atoms.", "run_times": ["r²SCAN and HSE06 on the channel's crystal (8 atoms): 8 s on 16 vCPUs (Intel Xeon).", "melt, quench and vibrations of the glass with PET-MAD, 6 runs (95 atoms): 1,228 to 1,261 s each on 4 vCPUs (AMD EPYC).", "r²SCAN relaxation of the glass in the DFT code, 6 runs (95 atoms): 163 to 711 s each on 16 vCPUs (AMD EPYC, Intel Xeon).", "levels of the glass in the DFT code, once with HSE06 and twice with dielectric-dependent PBE0, 6 runs (95 atoms): 277 to 1,342 s each on 16 vCPUs (AMD EPYC, Intel Xeon).", "melt and quench of the insulator on the channel with PET-MAD, 10 runs (269 atoms): 788 to 1,867 s each on 16 vCPUs (AMD EPYC, Intel Xeon).", "r²SCAN relaxation of the stack in the DFT code, 10 runs (365 atoms): 252 to 620 s each on 16 vCPUs (AMD EPYC, Intel Xeon)."]}